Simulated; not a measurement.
{"material": "amorphous SiO₂/largely crystalline HfO₂ with an oxide layer of 50% Be and 50% La, at 3.6×10¹⁴ cations/cm²", "family": "thinner and thicker dipole layers between amorphous silica and largely crystalline hafnia", "design": {"dopant": "La", "codopant": "Be", "share": 50, "cations": 4}, "added_cations_1e14_per_cm2": {"Be": 1.81, "La": 1.81}, "method": "Learned potentials made this structure. NEP89 quenched the two films, and PET-MAD relaxed them, and then, with every mass set to 25 u, melted the middle of the stack at 5000 K, held it at 3200 K for 4.5 ps, cooled it to 1400 K in 9 ps and then to 100 K, and relaxed it. r²SCAN at 500 eV (PAW, Γ point, dipole correction) then relaxed it for up to 12 steps, towards 0.12 eV/Å. Atoms tagged 0 stayed where the potentials put them, and those tagged 2 moved as one body. The undoped stacks' and crystalline oxides' values were calculated beforehand in the DFT code, with the same PAW files. A threshold shift is the vacuum step of a blank, which is the same stack with a layer of HfO₂, less this stack's. The blank's layer has as many cations as this one. What HSE06 adds to the blank is taken from a blank with eight. No cell was tested for whether bonds still join the silica to the hafnia.", "check_against_measurements": "At this dose the method failed its check. With La, Al and Y, mean shifts from the blank were 0.165 V off, where predicting no shift gives 0.166, though the three came out in the measured order. From the stack with no layer, which wasn't the check's zero, they were 0.05 V off. The measured values were interpolated or scaled from other doses, and the other elements and quantities are unchecked at this one. No measured shift was compared for Be. Measured with La alone, in other stacks: −55 mV for each 10¹⁴/cm² (Suarez-Segovia et al., IEEE Electron Device Letters), and −0.35 V from a cap of unknown dose (Sato et al., VLSI Symposium 2008).", "limits": "There is no silicon channel, gate metal or fixed charge, and the layer was put at the interface by hand. The potentials have no explicit long-range electrostatics. PET-MAD's energies favour large dipoles more than r²SCAN's do, so it probably exaggerates differences between layers. The slab's free faces can set its gap. The melt's height is fixed by an assumed volume for each oxide, which the added thickness mostly repeats.", "note": "This is one small glass. Its step scatters from glass to glass by 0.6 to 1.2 V, depending on the layer, so only the mean of many is a prediction. A state's shares are as the DFT code divides it among the atoms, and another division would give other shares.", "zero_of_the_shifts": "The blank only adds HfO₂ to HfO₂, which should shift nothing, yet its vacuum step lies 0.21 ± 0.05 V from that of the stack with no layer, for an unknown cause. So the zero of these shifts is unsure by about that much, and those from the blank were mostly more negative than the measured ones.", "threshold_shift_of_all_cells_V": {"mean": -0.301, "standard_error": 0.077, "cells": 127, "mean_from_the_stack_with_no_layer": -0.089}, "r2SCAN": {"vacuum_step_hafnia_less_silica_eV": -0.117, "slab_gap_eV": 4.178, "highest_filled_state_shares": {"Si": 0.0, "O": 0.93, "Hf": 0.06, "Be": 0.0, "La": 0.01}, "lowest_empty_state_shares": {"Si": 0.25, "O": 0.71, "Hf": 0.02, "Be": 0.01, "La": 0.0}, "threshold_shift_V": -0.814, "largest_force_left_eV_per_angstrom": 0.09, "dopants": {"Be": {"effective_coordination_number": 2.8, "oxygen_bond_angstrom": 1.538, "share_of_its_oxygens_on_Si": 0.2, "share_of_its_oxygens_on_Hf": 0.8}, "La": {"effective_coordination_number": 6.97, "oxygen_bond_angstrom": 2.497, "share_of_its_oxygens_on_Si": 0.0, "share_of_its_oxygens_on_Hf": 1.0}}, "Si_O_Si_bridges": 47, "oxygens_on_one_Si": 2, "O_O_bonds": 0}, "structure_from_the_learned_potentials": {"cell_angstrom": [10.5, 10.5, 27.0], "elements": "Si O Si O O Si Si O Si O O O O Si O Si O O O O Si O Si O O Si Si Si O O O O Si O O Si O O O Si O O O Si O Si O O O O O O O Si Si O O O O O O O Si Si Si O Si O O Si O O O Hf O O O Hf Hf O Hf O O O O O O O O O O Hf O O O Hf O O O Hf O O O O O Hf O O O Hf O Hf O Hf Hf O Hf O O O O O Hf Hf O Hf Hf O O O Hf O Hf Hf O O Hf O O O Hf O Hf Hf Be O O La Be La O O O", "tags": "000011000110111111111010000111101010110101001101010011001110000000001100122111212212122122211111112122112221221221221211122211112212211221222111111111111", "positions_angstrom": [[4.75, 7.036, 8.369], [2.42, 5.132, 5.623], [0.911, 1.338, 5.888], [9.968, 1.146, 5.119], [8.15, 0.505, 11.735], [7.34, 5.671, 9.134], [4.015, 5.354, 6.001], [6.361, 6.863, 8.579], [9.177, 10.267, 5.552], [1.251, 6.216, 8.811], [5.439, 0.887, 11.55], [8.077, 5.046, 7.722], [1.634, 3.732, 12.182], [4.08, 0.715, 10.66], [6.346, 4.607, 9.949], [0.342, 8.41, 11.211], [2.838, 4.383, 9.999], [10.078, 7.31, 12.037], [4.499, 0.866, 9.103], [10.355, 8.293, 9.649], [1.523, 4.654, 9.111], [4.184, 5.686, 7.609], [3.05, 8.403, 10.305], [8.884, 2.545, 7.834], [4.571, 6.675, 5.212], [6.017, 2.934, 5.976], [1.333, 4.062, 6.216], [6.889, 1.367, 11.082], [3.348, 5.306, 13.837], [8.436, 4.447, 14.896], [3.685, 9.707, 10.965], [9.097, 10.41, 7.192], [0.108, 3.739, 11.57], [2.568, 8.235, 5.232], [2.927, 1.792, 11.001], [8.727, 3.839, 6.86], [0.058, 9.945, 11.739], [7.034, 1.264, 9.491], [7.56, 3.459, 5.771], [8.829, 6.284, 11.989], [10.188, 4.301, 6.223], [7.04, 2.839, 11.757], [1.618, 2.688, 5.382], [0.97, 7.788, 8.584], [2.26, 8.724, 8.931], [9.76, 0.741, 11.216], [4.386, 8.223, 7.308], [10.112, 2.19, 11.801], [6.209, 0.022, 7.228], [9.763, 0.765, 9.625], [0.701, 8.116, 7.05], [10.209, 9.089, 5.031], [0.261, 4.043, 9.962], [2.964, 3.413, 11.284], [6.171, 10.5, 5.597], [0.667, 1.459, 7.488], [8.25, 6.208, 10.408], [4.502, 3.632, 11.71], [4.15, 7.296, 9.865], [5.818, 1.536, 5.136], [7.659, 10.104, 5.022], [1.819, 3.884, 7.738], [4.148, 8.184, 5.686], [5.887, 1.155, 8.337], [1.2, 8.951, 5.746], [4.926, 4.071, 5.583], [9.696, 1.158, 8.078], [5.078, 9.391, 5.096], [9.529, 4.778, 12.198], [6.015, 4.135, 11.465], [1.77, 10.483, 5.758], [5.759, 2.565, 7.546], [7.02, 2.539, 16.323], [4.34, 2.443, 21.554], [0.34, 9.446, 19.966], [6.932, 4.482, 18.194], [1.48, 0.672, 18.306], [5.528, 9.27, 17.941], [7.006, 7.692, 20.451], [5.406, 4.076, 15.109], [4.342, 5.941, 21.553], [3.197, 0.693, 21.976], [1.586, 9.24, 15.985], [5.639, 7.691, 21.923], [4.198, 7.589, 18.306], [0.342, 5.945, 19.965], [5.59, 9.445, 19.967], [9.782, 4.07, 17.409], [0.387, 4.192, 21.92], [8.116, 2.442, 20.162], [8.118, 5.943, 20.16], [2.866, 0.451, 15.919], [6.776, 6.481, 15.952], [6.57, 0.671, 18.201], [3.945, 10.476, 14.373], [5.42, 6.085, 17.786], [9.394, 6.708, 17.184], [3.783, 9.642, 17.104], [8.446, 4.193, 21.973], [0.523, 5.723, 17.857], [5.587, 2.444, 19.967], [3.198, 7.694, 21.975], [1.508, 2.102, 15.984], [1.454, 7.622, 18.32], [0.337, 2.442, 19.963], [9.592, 2.442, 21.55], [3.196, 4.193, 21.978], [1.904, 7.969, 11.36], [5.638, 4.192, 21.923], [9.594, 9.442, 21.554], [9.386, 0.996, 17.298], [9.591, 5.942, 21.551], [0.39, 0.694, 21.922], [7.313, 8.157, 14.735], [1.755, 4.193, 20.45], [2.868, 9.444, 20.163], [7.042, 3.315, 14.334], [5.59, 5.942, 19.966], [6.366, 4.948, 12.799], [6.4, 9.529, 16.166], [1.646, 6.07, 16.288], [8.448, 0.695, 21.978], [4.342, 9.443, 21.552], [7.005, 0.693, 20.452], [6.767, 7.69, 18.361], [7.738, 0.604, 16.25], [5.043, 5.958, 14.245], [1.63, 4.028, 18.302], [2.865, 2.444, 20.165], [2.869, 5.942, 20.163], [5.569, 2.68, 17.767], [5.638, 0.694, 21.925], [1.754, 0.692, 20.448], [2.796, 7.76, 16.789], [4.407, 4.317, 17.834], [8.117, 9.443, 20.17], [1.757, 7.693, 20.449], [7.849, 1.403, 14.274], [8.448, 7.69, 21.977], [0.389, 7.694, 21.922], [7.004, 4.193, 20.449], [4.202, 6.38, 16.125], [8.239, 5.146, 16.731], [0.477, 2.294, 17.722], [7.656, 0.262, 13.323], [4.16, 1.859, 16.703], [8.771, 9.4, 15.471], [2.976, 4.106, 15.847], [5.088, 9.525, 13.981], [10.328, 9.269, 17.485], [5.221, 7.957, 14.142], [6.647, 9.716, 13.519], [7.95, 6.938, 13.186]]}, "structure_after_r2SCAN": {"cell_angstrom": [10.5, 10.5, 27.0], "elements": "Si O Si O O Si Si O Si O O O O Si O Si O O O O Si O Si O O Si Si Si O O O O Si O O Si O O O Si O O O Si O Si O O O O O O O Si Si O O O O O O O Si Si Si O Si O O Si O O O Hf O O O Hf Hf O Hf O O O O O O O O O O Hf O O O Hf O O O Hf O O O O O Hf O O O Hf O Hf O Hf Hf O Hf O O O O O Hf Hf O Hf Hf O O O Hf O Hf Hf O O Hf O O O Hf O Hf Hf Be O O La Be La O O O", "tags": "000011000110111111111010000111101010110101001101010011001110000000001100122111212212122122211111112122112221221221221211122211112212211221222111111111111", "positions_angstrom": [[4.75, 7.036, 8.369], [2.42, 5.132, 5.623], [0.911, 1.338, 5.888], [9.968, 1.146, 5.119], [8.193, 0.347, 11.631], [7.351, 5.659, 9.108], [4.015, 5.354, 6.001], [6.361, 6.863, 8.579], [9.177, 10.267, 5.552], [1.251, 6.208, 8.8], [5.498, 0.787, 11.521], [8.077, 5.046, 7.722], [1.653, 3.671, 12.166], [4.101, 0.703, 10.676], [6.417, 4.521, 9.858], [0.361, 8.344, 11.212], [2.853, 4.395, 10.021], [10.117, 7.206, 11.991], [4.505, 0.877, 9.111], [10.361, 8.284, 9.647], [1.543, 4.647, 9.122], [4.184, 5.686, 7.609], [3.052, 8.394, 10.298], [8.884, 2.545, 7.834], [4.571, 6.675, 5.212], [6.017, 2.934, 5.976], [1.333, 4.062, 6.216], [6.942, 1.243, 11.033], [3.512, 5.044, 13.586], [8.602, 4.171, 14.74], [3.666, 9.701, 10.95], [9.097, 10.41, 7.192], [0.145, 3.652, 11.542], [2.568, 8.235, 5.232], [2.949, 1.774, 11.032], [8.727, 3.839, 6.86], [0.103, 9.881, 11.736], [7.071, 1.2, 9.44], [7.56, 3.459, 5.771], [8.872, 6.176, 11.926], [10.188, 4.301, 6.223], [7.136, 2.713, 11.684], [1.618, 2.688, 5.382], [0.97, 7.788, 8.584], [2.264, 8.717, 8.922], [9.803, 0.665, 11.194], [4.386, 8.223, 7.308], [10.131, 2.113, 11.783], [6.209, 0.022, 7.228], [9.815, 0.729, 9.604], [0.701, 8.116, 7.05], [10.209, 9.089, 5.031], [0.294, 3.978, 9.936], [3.021, 3.409, 11.301], [6.171, 10.5, 5.597], [0.667, 1.459, 7.488], [8.286, 6.173, 10.353], [4.616, 3.503, 11.545], [4.159, 7.295, 9.858], [5.818, 1.536, 5.136], [7.659, 10.104, 5.022], [1.819, 3.884, 7.738], [4.148, 8.184, 5.686], [5.887, 1.155, 8.337], [1.2, 8.951, 5.746], [4.926, 4.071, 5.583], [9.696, 1.158, 8.078], [5.078, 9.391, 5.096], [9.547, 4.678, 12.125], [6.119, 4.02, 11.366], [1.77, 10.483, 5.758], [5.759, 2.565, 7.546], [7.182, 2.266, 16.152], [4.591, 2.135, 21.38], [0.59, 9.139, 19.791], [7.166, 4.172, 18.035], [1.73, 0.374, 18.102], [5.719, 8.973, 17.792], [7.256, 7.385, 20.277], [5.542, 3.773, 14.876], [4.593, 5.634, 21.378], [3.447, 0.386, 21.801], [1.772, 8.924, 15.828], [5.89, 7.383, 21.749], [4.42, 7.283, 18.123], [0.592, 5.637, 19.791], [5.841, 9.138, 19.793], [9.989, 3.765, 17.239], [0.638, 3.885, 21.746], [8.366, 2.135, 19.988], [8.369, 5.635, 19.986], [3.021, 0.161, 15.818], [6.943, 6.181, 15.828], [6.815, 0.377, 18.05], [4.082, 10.254, 14.238], [5.637, 5.773, 17.63], [9.609, 6.414, 17.031], [3.974, 9.318, 16.94], [8.697, 3.885, 21.799], [0.742, 5.42, 17.684], [5.838, 2.136, 19.792], [3.449, 7.386, 21.8], [1.694, 1.828, 15.82], [1.687, 7.307, 18.141], [0.587, 2.134, 19.788], [9.842, 2.134, 21.376], [3.446, 3.886, 21.804], [1.923, 7.909, 11.336], [5.888, 3.884, 21.749], [9.845, 9.134, 21.379], [9.606, 0.712, 17.151], [9.842, 5.634, 21.376], [0.64, 0.386, 21.748], [7.414, 7.924, 14.69], [2.006, 3.885, 20.275], [3.119, 9.136, 19.989], [7.212, 3.034, 14.19], [5.841, 5.635, 19.792], [6.509, 4.853, 12.652], [6.54, 9.33, 16.01], [1.832, 5.761, 16.103], [8.699, 0.387, 21.804], [4.593, 9.135, 21.378], [7.256, 0.385, 20.278], [6.988, 7.411, 18.178], [7.941, 0.348, 16.129], [5.17, 5.713, 14.098], [1.857, 3.728, 18.108], [3.116, 2.136, 19.99], [3.12, 5.634, 19.989], [5.768, 2.367, 17.633], [5.889, 0.387, 21.75], [2.005, 0.384, 20.274], [3.007, 7.45, 16.607], [4.638, 4.004, 17.681], [8.368, 9.136, 19.995], [2.007, 7.385, 20.275], [8.025, 1.119, 14.135], [8.698, 7.382, 21.803], [0.64, 7.386, 21.747], [7.255, 3.885, 20.275], [4.371, 6.004, 15.987], [8.455, 4.863, 16.586], [0.687, 2.001, 17.568], [7.74, -0.006, 13.201], [4.342, 1.55, 16.603], [8.924, 9.121, 15.362], [3.175, 3.786, 15.713], [5.21, 9.277, 13.883], [10.536, 8.964, 17.338], [5.291, 7.723, 14.116], [6.747, 9.442, 13.374], [8.006, 6.786, 13.125]]}, "run_times": ["melt and quench of 2 cells with the learned potential PET-MAD, 64 runs (153 atoms): 1,815 to 4,744 s each on 4 vCPUs (AMD EPYC, Intel Xeon).", "r²SCAN relaxation, 127 runs (153 atoms): 96 to 649 s each on 16 vCPUs (AMD EPYC, Intel Xeon).", "HSE06 single point, 4 runs (153 atoms): 370 to 755 s each on 16 vCPUs (AMD EPYC, Intel Xeon)."]}